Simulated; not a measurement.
{"formula": "SrS2", "space_group": "I4/mcm", "property": "Seebeck coefficient against doping and temperature", "of": {"carriers": "electrons"}, "method": {"name": "Boltzmann equation at a constant relaxation time, on HSE06's bands with spin–orbit coupling, as our own script fitted them to its levels and r²SCAN's", "program": "Our DFT code and BoltzTraP2 26.3.1"}, "notes": ["BoltzTraP2 interpolated the bands from 435 k-points that symmetry leaves distinct, and misses further points near the edges by about 1 meV.", "Each mass is that of one parabolic band with as many electrons and the same conductivity or Seebeck coefficient.", "The values without an axis are for grains of all orientations side by side.", "While one sign of carrier conducts, the coefficient depends on how the relaxation time changes with energy, and not on its length. The second set of values has scattering in proportion to the density of states, which in doped crystals missed measurements by more, nearly always falling short, and sometimes had the wrong sign.", "Doping only moves the Fermi level in the static crystal's bands, which is crude at 10²¹ per cm³. Phonon drag and polarons are left out, and whether the crystal can be so doped or so heated isn't calculated.", "The remaining notes are on the crystal's structure and ground state.", "The measured crystal that matches it was made under high pressure, and may be only metastable at normal pressure.", "The gap in r²SCAN is typically 20 to 30% too narrow, by our tests."], "caution": "Some of these results are doubtful; see the notes after them.", "values": {"net_doping_per_cm3": [1e+18, 1e+19, 1e+20, 1e+21], "seebeck_coefficient_microvolt_per_K": {"300 K": [-577, -380, -194, -69], "600 K": [-682, -484, -291, -129], "900 K": [-746, -548, -352, -174]}, "seebeck_coefficient_with_scattering_by_density_of_states_microvolt_per_K": {"300 K": [-516, -320, -140, -21], "600 K": [-610, -412, -219, -63], "900 K": [-669, -471, -276, -106]}, "seebeck_coefficient_by_axis_microvolt_per_K": {"a": {"300 K": [-578, -381, -195, -70], "600 K": [-683, -485, -292, -130], "900 K": [-747, -549, -353, -175]}, "c": {"300 K": [-571, -374, -187, -61], "600 K": [-671, -473, -280, -121], "900 K": [-736, -538, -343, -168]}}, "conductivity_over_relaxation_time_1e18_per_ohm_m_s": {"300 K": [0.053, 0.53, 5.2, 45], "600 K": [0.048, 0.48, 4.7, 42], "900 K": [0.043, 0.43, 4.2, 39]}, "conductivity_over_relaxation_time_by_axis_1e18_per_ohm_m_s": {"a": {"300 K": [0.071, 0.7, 6.9, 61], "600 K": [0.064, 0.64, 6.3, 57], "900 K": [0.057, 0.57, 5.7, 52]}, "c": {"300 K": [0.019, 0.19, 1.8, 14], "600 K": [0.016, 0.16, 1.5, 13], "900 K": [0.013, 0.13, 1.3, 12]}}, "fermi_level_above_the_conduction_band_bottom_eV": {"300 K": [-0.11, -0.05, 0.02, 0.16], "600 K": [-0.28, -0.16, -0.03, 0.14], "900 K": [-0.47, -0.29, -0.11, 0.1]}, "conductivity_mass_in_electron_masses": {"300 K": [0.53, 0.53, 0.54, 0.63], "600 K": [0.59, 0.59, 0.6, 0.67], "900 K": [0.66, 0.66, 0.67, 0.73]}, "seebeck_mass_in_electron_masses": {"300 K": [1.9, 1.9, 2.0, 2.4], "600 K": [2.2, 2.2, 2.2, 2.5], "900 K": [2.4, 2.4, 2.4, 2.5]}, "highest_power_factor_over_relaxation_time_1e10_W_per_m_K2_s": {"300 K": 22, "600 K": 70, "900 K": 120}, "doping_at_that_power_factor_per_cm3": {"300 K": 3e+20, "600 K": 1e+21, "900 K": 1e+21}, "seebeck_coefficient_at_that_power_factor_microvolt_per_K": {"300 K": -114, "600 K": -129, "900 K": -174}, "gap_of_these_bands_eV": 2.34}, "structure": {"cell": {"a": 6.128, "c": 7.683}, "sites": [["Sr", "4a", 0, 0, 0.25], ["S", "8h", 0.1218, 0.6218, 0]], "relaxed_in": "r²SCAN", "starting_structure": "a measured one from the Crystallography Open Database"}, "ground_state": {"method": "r²SCAN", "program": "our DFT code", "energy_above_hull_meV_per_atom": 22, "magnetic_order": "none"}, "notes_on_the_results": {"notes": ["The bands are r²SCAN's, corrected by a fit to HSE06's own levels at 57 k-points. Near the edges the fit misses a point that is left out of it by about 2 meV, on average.", "The bands have a gap of 2.34 eV, against a gap of 1.67 eV in r²SCAN with spin–orbit coupling.", "Within 0.3 eV of their bottom, the conduction bands have minima at a point near k = (0.26, 0.26, 0) (4 valleys) and at Γ (one valley, 0.26 eV higher). Here k is in the reciprocal axes of the conventional cell. Valleys with a barrier of under 15 meV between them count as one.", "The highest power factor is sought among the dopings of 10¹⁷ to 10²¹ per cm³ that give the coefficient the carriers' own sign, and leave the Fermi level within 0.5 eV of the gap. At 600 and 900 K it is still rising at one of those limits.", "The remaining notes are on the crystal's structure and ground state.", "Only estimates put some other structures of this formula higher, so one may still be lower. They rest partly on a stored DFT result in ABINIT's r²SCAN, shifted by a fit to the scale of our DFT code's r²SCAN, and partly on a structure that a learned potential relaxed, and DFT didn't."], "on_the_method": {"known_error": "In our only tests with gaps over 1 eV in r²SCAN, on three oxides and TiCoSb, whose gaps reach 2.2 eV, it fell short of all 14 measured coefficients, typically by a third."}}, "run_times": {"this_property": ["Our DFT code, r²SCAN+SOC single point with band energies, 3 runs (6 atoms, 75 k-points): from 10 s (bands at 40 k-points) to 22 s (bands at 188 k-points) on 16 vCPUs (AMD EPYC), summing to 53 s.", "Our DFT code, r²SCAN+SOC single point with band energies, 3 runs (6 atoms, 75 k-points): from 10 s (bands at 8 k-points) to 23 s (bands at 9 k-points) on 4 vCPUs (AMD EPYC), summing to 47 s.", "Gaussian-process model of a hybrid's correction to the bands, 3 runs: 1 to 2 s each on 4 vCPUs (Intel Xeon), summing to 4 s.", "Our DFT code, HSE06+SOC single point with band energies, 2 runs (6 atoms, 45 k-points, light settings): 48 s (bands at 20 k-points) and 70 s (bands at 28 k-points) on 16 vCPUs (AMD EPYC).", "BoltzTraP2, band interpolation and Boltzmann transport (6 atoms, 4 bands, 435 irreducible k-points): 7 s on 4 vCPUs (Intel Xeon).", "BoltzTraP2, band interpolation and search for valleys (6 atoms, 4 bands, 435 irreducible k-points): 4 s on 4 vCPUs (Intel Xeon).", "Together these used 50 vCPU-minutes."]}}